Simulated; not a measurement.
{"formula": "CaGe3Se4", "space_group": "Pm", "property": "orbital make-up of the electronic states", "method": {"name": "r²SCAN, with Löwdin's projections of the states", "program": "our DFT code", "known_error": "In our tests on 61 crystals, our DFT code and VASP agreed within 0.05 eV on a centre and 1 point on a share nine times in ten, but another choice of orbitals often changes a share by 10 to 60% of itself, and typically moves a centre by 0.1 eV, or by 0.3 for an early metal's d and 0.7 for a metal's p."}, "notes": ["Our DFT code projects the states on free atoms' orbitals, made orthogonal by Löwdin's method, and our own script averages over energy, so counts and shares are approximate.", "A shell's centre is the mean energy of the middle 80% of its filled states, over all its element's atoms, and its marks are the means around their 10% and 90% points. Its count includes its share of the bonds, so a formally empty shell has one too.", "Energies are from the valence-band top, and states are counted down to −17 eV. A shell may have gaps between its marks, so its centre is a mean and needn't be a level. Weight in a distant band can pull a mark far out, and the centre too.", "The shares of the highest filled and the lowest empty state are means over any states that are degenerate with them. Those within 0.3 eV can differ, since a flatter band nearby can outweigh that state.", "The rest of the states lies in shells that aren't named, such as most elements' outer s, or in no orbital, as between the atoms. Most metals' empty p shells aren't projected on, so their neighbours' counts and shares take in part of that weight.", "The empty d shell of Ca is projected on for the shares, and not for the counts.", "The d shell of Ca is wide enough to take in part of the neighbours' states, so its weight in the filled states can be too high.", "These states are calculated without spin–orbit coupling, which would split Se 4p."], "structure": {"cell": {"a": 4.253, "b": 3.983, "c": 11.694, "beta": 91.4}, "sites": [["Ca", "1a", 0, 0, 0], ["Ge", "1a", 0.0261, 0, 0.5026], ["Ge", "1b", 0.48, 0.5, 0.2362], ["Ge", "1b", 0.5051, 0.5, 0.734], ["Se", "1a", 0.083, 0, 0.2521], ["Se", "1a", 0.91, 0, 0.7411], ["Se", "1b", 0.4238, 0.5, 0.5156], ["Se", "1b", 0.4975, 0.5, 0.0136]], "relaxed_in": "r²SCAN", "starting_structure": "a calculated one, made by putting other elements into a structure from the Materials Project or the Crystallography Open Database and relaxing it with the learned potential PET-OMat"}, "values": {"filled_shells": {"Ge 4s": {"electrons_per_atom": 1.9, "centre_eV": -7.26, "lower_mark_eV": -11.0, "upper_mark_eV": -1.3}, "Ge 4p": {"electrons_per_atom": 2.0, "centre_eV": null, "lower_mark_eV": null, "upper_mark_eV": -1.5}, "Se 4p": {"electrons_per_atom": 4.6, "centre_eV": -3.24, "lower_mark_eV": -6.4, "upper_mark_eV": -1.4}}, "shares_within_0.3_eV_of_the_valence_band_top_percent": {"Se 4p": 54, "Ge 4s": 28, "Ge 4p": 11, "Ca 3d": 4, "the rest": 4}, "shares_within_0.3_eV_of_the_conduction_band_bottom_percent": {"Ge 4p": 70, "Se 4p": 10, "Ge 4s": 3, "Ca 3d": 1, "the rest": 16}, "shares_of_the_highest_filled_state_percent": {"Se 4p": 51, "Ge 4s": 33, "Ge 4p": 7, "Ca 3d": 6, "the rest": 3}, "shares_of_the_lowest_empty_state_percent": {"Ge 4p": 75, "Se 4p": 7, "Ca 3d": 1, "Ge 4s": 1, "the rest": 17}}, "ground_state": {"method": "r²SCAN", "program": "our DFT code", "energy_above_hull_meV_per_atom": 72, "magnetic_order": "none"}, "notes_on_the_results": {"notes": ["Part of Ge 4p lies far down, among the s bands, which pull its lower mark down to −12.3 eV, and can pull its centre too, which comes out at −4.28 eV, so neither is given as a value.", "The remaining notes are on the crystal's structure and ground state.", "At its size, the gap in r²SCAN is typically 20 to 40% too narrow, by our tests, and can be under half the real one."]}, "run_times": {"this_property": ["Our DFT code, r²SCAN single point with density of states, 2 runs (8 atoms, 126 k-points, 910-point k-mesh for the density of states): 31 to 40 s each on 16 vCPUs (AMD EPYC).", "Of these, the runs added for the analysis of the shells (methods run: r²SCAN) used 11 vCPU-minutes.", "Of these, the runs added for the analysis of the band edges (methods run: r²SCAN) used 8.3 vCPU-minutes.", "A calculation may also rest on runs that weren't added for it."]}}